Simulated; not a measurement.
{"formula": "YCu4Co3O12", "space_group": "Im-3", "property": "effective masses", "method": {"name": "r²SCAN+U without spin–orbit coupling or phonons, as the bare bands' conductivity masses, averaged over each edge's carriers at 300 K", "program": "The DFT code and BoltzTraP2 26.3.1", "known_error": "We have no test on magnets, whose masses depend strongly on the functional and the U."}, "notes": ["The distance to the next band is the least at one k-point, among the states within 0.1 eV of the edge.", "The moments are held in their order, which a real crystal may have lost at 300 K. Another order, even of nearly the same energy, can halve or double a heavy mass.", "These masses can depend strongly on the U, and with the same U two codes differed by a quarter in one of our tests. Real carriers in such a crystal may hop as small polarons, which are left out.", "The remaining notes are on the crystal's structure and ground state.", "r²SCAN binds monovalent Cu in oxides too weakly against divalent Cu and the metal, by about 0.1 eV for each Cu atom in our test against measurement. So it makes Cu₂O unstable against CuO and Cu, though the real one is stable.", "r²SCAN+U can choose the wrong magnetic order, or give one to a crystal that really has none."], "caution": "Some of these results are doubtful; see the notes after them.", "values": {"electron_mass_mₑ": 2.2, "electron_density_of_states_mass_mₑ": 10, "effective_density_of_conduction_states_at_300_K_per_cm3": 8.3e+20, "distance_to_the_next_conduction_band_of_its_spin_eV": 0.03, "hole_mass_mₑ": 1.3, "hole_density_of_states_mass_mₑ": 3.3, "effective_density_of_valence_states_at_300_K_per_cm3": 1.5e+20, "distance_to_the_next_valence_band_of_its_spin_eV": 0.0}, "structure": {"cell": {"a": 7.244}, "sites": [["Y", "2a", 0, 0, 0], ["Cu", "8c", 0.25, 0.25, 0.25], ["Co", "6b", 0, 0.5, 0.5], ["O", "24g", 0, 0.1719, 0.3088]], "relaxed_in": "r²SCAN+U (U = 2.3 eV on Co)", "starting_structure": "a calculated one from the Alexandria database"}, "ground_state": {"method": "r²SCAN+U", "program": "dft", "energy_above_hull_meV_per_atom": 86, "magnetic_order": "antiferromagnetic"}, "notes_on_the_results": {"notes": ["Three bands of one spin meet at the valence top, to within 5 meV.", "The gap of these bands, 0.55 eV, is well under HSE06's, 1.99, but HSE06 can overstate the gaps of such compounds, so either may be the nearer.", "The real crystal may be a metal, without these band edges.", "The magnetic cell is twice as large as the crystal's primitive cell. That folds the bands, so the next band can be the same one, brought from another wavevector.", "The remaining notes are on the crystal's structure and ground state.", "One compound that might be among its lowest competing phases, Cu₅Co₁₉O₃₂ (structure by analogy, space group R3m, with 56 atoms in its primitive cell), went uncalculated, so the energy above the hull may be too low.", "The crystal has moments on Cu, which has no U, and in our tests on such compounds the gap in r²SCAN+U was typically a third of HSE06's."]}, "run_times": {"this_property": ["r²SCAN+U single point with band energies, 11 runs (40 atoms, 96 k-points, spin-polarised): from 41 s (bands at 46 k-points) to 6.1 min (bands at 140 k-points) on 16 vCPUs, summing to 40 min.", "BoltzTraP2, band interpolation and Boltzmann transport (40 atoms, 24 bands, 726 irreducible k-points): 26 s on 4 vCPUs (AMD EPYC).", "Together these used 11 vCPU-hours."]}}